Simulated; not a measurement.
{"formula": "C22H18Cl4O4", "space_group": "C2/m", "property": "electric field gradients and quadrupole couplings", "method": {"name": "r²SCAN+rVV10", "program": "dft", "known_error": "In our tests on 74 crystals, 83 quadrupole couplings of various elements lay typically 10% from the measured ones, and within 25% four times in five, though small ones can be far off."}, "notes": ["The gradients are for atoms at rest. Vzz is the tensor's principal value of largest size. A coupling is the size of eQVzz/h, for the isotope's tabulated quadrupole moment Q (Stone, IAEA, INDC(NDS)-0833, 2021). A site's number counts its element's sites in the structure's order.", "Our tests had no ²H. Where water or a CH₃, NH₃ or NH₄ group turns, a measured coupling is an average, and can be far smaller."], "caution": "Some of these results are doubtful; see the notes after them.", "values": {"sites": {"C1": {"Vzz_1e21_V_per_m2": -2.61, "asymmetry": 0.89}, "C2": {"Vzz_1e21_V_per_m2": 2.67, "asymmetry": 0.99}, "C3": {"Vzz_1e21_V_per_m2": 3.04, "asymmetry": 0.1}, "C4": {"Vzz_1e21_V_per_m2": 0.71, "asymmetry": 0.25}, "C5": {"Vzz_1e21_V_per_m2": -3.65, "asymmetry": 0.15}, "C6": {"Vzz_1e21_V_per_m2": 0.93, "asymmetry": 0.05}, "C7": {"Vzz_1e21_V_per_m2": 2.39, "asymmetry": 0.42}, "C8": {"Vzz_1e21_V_per_m2": 2.22, "asymmetry": 0.37}, "C9": {"Vzz_1e21_V_per_m2": 2.5, "asymmetry": 0.21}, "C10": {"Vzz_1e21_V_per_m2": 2.53, "asymmetry": 0.16}, "C11": {"Vzz_1e21_V_per_m2": 2.55, "asymmetry": 0.27}, "H1": {"Vzz_1e21_V_per_m2": 3.43, "asymmetry": 0.08, "isotope": "2H", "quadrupole_coupling_size_MHz": 0.237, "highest_NQR_line_MHz": 0.183}, "H2": {"Vzz_1e21_V_per_m2": 2.84, "asymmetry": 0.04, "isotope": "2H", "quadrupole_coupling_size_MHz": 0.196, "highest_NQR_line_MHz": 0.149}, "H3": {"Vzz_1e21_V_per_m2": 2.83, "asymmetry": 0.05, "isotope": "2H", "quadrupole_coupling_size_MHz": 0.196, "highest_NQR_line_MHz": 0.149}, "H4": {"Vzz_1e21_V_per_m2": 2.92, "asymmetry": 0.09, "isotope": "2H", "quadrupole_coupling_size_MHz": 0.202, "highest_NQR_line_MHz": 0.156}, "H5": {"Vzz_1e21_V_per_m2": 2.92, "asymmetry": 0.09, "isotope": "2H", "quadrupole_coupling_size_MHz": 0.202, "highest_NQR_line_MHz": 0.155}, "H6": {"Vzz_1e21_V_per_m2": 2.74, "asymmetry": 0.04, "isotope": "2H", "quadrupole_coupling_size_MHz": 0.19, "highest_NQR_line_MHz": 0.144}, "H7": {"Vzz_1e21_V_per_m2": 2.81, "asymmetry": 0.03, "isotope": "2H", "quadrupole_coupling_size_MHz": 0.194, "highest_NQR_line_MHz": 0.147}, "O1": {"Vzz_1e21_V_per_m2": -17.2, "asymmetry": 0.0, "isotope": "17O", "quadrupole_coupling_size_MHz": 10.6, "highest_NQR_line_MHz": 3.19}, "O2": {"Vzz_1e21_V_per_m2": 14.5, "asymmetry": 0.37, "isotope": "17O", "quadrupole_coupling_size_MHz": 8.97, "highest_NQR_line_MHz": 2.62}, "Cl1": {"Vzz_1e21_V_per_m2": 37.1, "asymmetry": 0.23, "Vzz_axis": "towards a neighbouring C", "isotope": "35Cl", "quadrupole_coupling_size_MHz": 73.2, "highest_NQR_line_MHz": 36.9}, "Cl2": {"Vzz_1e21_V_per_m2": 36.6, "asymmetry": 0.22, "Vzz_axis": "towards a neighbouring C", "isotope": "35Cl", "quadrupole_coupling_size_MHz": 72.4, "highest_NQR_line_MHz": 36.5}}}, "structure": {"cell": {"a": 19.37, "b": 6.192, "c": 8.761, "beta": 109.84}, "sites": [["C", "4i", 0.0267, 0, 0.3674], ["C", "4i", 0.0471, 0, 0.6639], ["C", "4i", 0.0792, 0, 0.5343], ["C", "4i", 0.2803, 0, 0.129], ["C", "4i", 0.3091, 0, 0.4296], ["C", "4i", 0.3301, 0, 0.7298], ["C", "4i", 0.3347, 0, 0.297], ["C", "4i", 0.3582, 0, 0.5904], ["C", "4i", 0.4092, 0, 0.3268], ["C", "4i", 0.4325, 0, 0.6142], ["C", "4i", 0.4607, 0, 0.4855], ["H", "4i", 0.2163, 0, 0.479], ["H", "4i", 0.3076, 0, 0.0388], ["H", "4i", 0.3758, 0, 0.8445], ["H", "4i", 0.4273, 0, 0.2229], ["H", "4i", 0.4695, 0, 0.7386], ["H", "8j", 0.2036, 0.3575, 0.2734], ["H", "8j", 0.2553, 0.3584, 0.8912], ["O", "4i", 0.1463, 0, 0.5661], ["O", "4i", 0.2361, 0, 0.3898], ["Cl", "4i", 0.0628, 0, 0.2147], ["Cl", "4i", 0.1086, 0, 0.8576]], "relaxed_in": "r²SCAN+rVV10", "starting_structure": "a measured one from the Crystallography Open Database"}, "ground_state": {"method": "r²SCAN+rVV10", "program": "dft", "energy_above_hull_meV_per_atom": 230, "magnetic_order": "none"}, "notes_on_the_results": {"notes": ["By Löwdin's projections, Cl1's p orbital along the axis of Vzz holds 1.24 electrons, and the two across it 1.92 each on average; Cl2's p orbital along the axis of Vzz holds 1.25 electrons, and the two across it 1.92 each on average. These counts move charge from anions to cations, so they compare only between sites with like neighbours, and to about 0.03 electron. In our tests such counts followed large changes of a gradient, but not always those of about 10%.", "Where the asymmetry is near 1, Vzz's sign and axis say little.", "The remaining notes are on the crystal's structure and ground state.", "In r²SCAN+rVV10, a gap as narrow as this crystal's is often half the real one, or less."]}, "run_times": {"this_property": ["r²SCAN+rVV10 single point with electric field gradients (48 atoms, 100 k-points): 20 s on 16 vCPUs (Intel Xeon).", "r²SCAN+rVV10 single point (48 atoms, 100 k-points): 14 s on 16 vCPUs (AMD EPYC).", "Together these used 9.1 vCPU-minutes."]}}